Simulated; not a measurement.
{"formula": "Pb4V2O4(Se2O5)(SeO3)4", "space_group": "Fdd2", "property": "relaxed structure and ground state", "method": {"name": "PBE+U (U = 2.4 eV on V)", "program": "dft", "in_general": "The crystal is relaxed with density functional theory in a plane-wave PAW code, using PBE+U, with spin. That is PBE, a GGA functional, with Dudarev's U of 2.4 eV on V, 2.8 eV on Cr, 3.9 eV on Mn, 3.5 eV on Fe, 3.32 eV on Co, 6.2 eV on Ni, 4.38 eV on Mo and 6.2 eV on W. DFT starts from a learned potential's guess (PET-MAD or PET-OMat) where that lies near the starting structure, and from the starting structure too where the guess goes far. A few collinear magnetic orders are tried wherever a moment survives, and the relaxation keeps the starting symmetry unless such an order, or an order of the orbitals, lowers it. All this is at 0 K, for perfectly ordered crystals, without zero-point energy, spin–orbit coupling or long-range dispersion forces. Each U acts on the metal's d orbitals, made orthogonal to its neighbours' orbitals. The values are those that Wang et al. use (2021, Sci. Rep. 11, 15496), but we refitted V's, Cr's and Fe's to measured enthalpies, since theirs act on other orbitals and are too strong on these. With a U the d electrons can settle in several states. So where a magnetic ion's electrons have a choice of orbitals, or a magnet has little or no gap, the DFT code searches for the lowest state within the cell. Where its orbitals have less symmetry than the crystal, the atoms are free to follow.", "caveats": ["Spin–orbit coupling, which is left out, may narrow this gap. In our tests on 186 insulators with lead, pooled over methods from PBE and r²SCAN to hybrids and G₀W₀, it took 0.3 eV off the gap in the median, and up to 1.4.", "The reference energies of O₂, F₂, Cl₂ and each metal with a U, and most values of U, were fitted to measured formation enthalpies, which may have included this crystal's."]}, "values": {"volume_Å3_per_atom": 16.63, "density_g_per_cm3": 5.27, "formation_energy_eV_per_atom": -1.519, "band_gap_eV": 2.49, "least_direct_gap_eV": 2.49, "magnetic_order": "none"}, "structure": {"cell": {"a": 12.373, "b": 26.081, "c": 13.604}, "sites": [["Pb", "16b", 0.097, 0.2079, 0], ["Pb", "16b", 0.1206, 0.1241, 0.7168], ["V", "16b", 0.107, 0.1333, 0.2551], ["Se", "16b", 0.0979, 0.0632, 0.9529], ["Se", "16b", 0.1053, 0.4466, 0.7211], ["Se", "16b", 0.1235, 0.0235, 0.5174], ["O", "8a", 0, 0, 0.4542], ["O", "16b", 0.0138, 0.4247, 0.5279], ["O", "16b", 0.0351, 0.4007, 0.7899], ["O", "16b", 0.0428, 0.2093, 0.5489], ["O", "16b", 0.0455, 0.0592, 0.8365], ["O", "16b", 0.0704, 0.0499, 0.6213], ["O", "16b", 0.0607, 0.1663, 0.1609], ["O", "16b", 0.0703, 0.2186, 0.8081], ["O", "16b", 0.0726, 0.1564, 0.3894], ["O", "16b", 0.08, 0.3307, 0.4671], ["O", "16b", 0.0859, 0.3719, 0.1961]], "relaxed_in": "PBE+U (U = 2.4 eV on V)", "starting_structure": "a measured one from the Crystallography Open Database", "before_relaxation": {"space_group": "Fdd2", "cell": {"a": 12.215, "b": 25.029, "c": 13.015}, "sites": [["Pb", "16b", 0.1076, 0.2117, 0], ["Pb", "16b", 0.1216, 0.1295, 0.722], ["V", "16b", 0.1074, 0.1321, 0.2568], ["Se", "16b", 0.0979, 0.0598, 0.9608], ["Se", "16b", 0.1096, 0.4501, 0.7256], ["Se", "16b", 0.118, 0.0287, 0.5089], ["O", "8a", 0, 0, 0.4459], ["O", "16b", 0.0154, 0.427, 0.5333], ["O", "16b", 0.0303, 0.4059, 0.7921], ["O", "16b", 0.0435, 0.2107, 0.5601], ["O", "16b", 0.0477, 0.0562, 0.8403], ["O", "16b", 0.0582, 0.0557, 0.6135], ["O", "16b", 0.0593, 0.1678, 0.1602], ["O", "16b", 0.0693, 0.2258, 0.8046], ["O", "16b", 0.0697, 0.1571, 0.3961], ["O", "16b", 0.0772, 0.3317, 0.4604], ["O", "16b", 0.0874, 0.3697, 0.2046]]}}, "measured": ["Measured at an unlisted temperature: a = 12.215 Å, b = 25.029 Å and c = 13.015 Å (Yeon et al., Inorganic Chemistry, 2011; COD 4327891). The relaxed volume is 10.3% larger. In the measured cell, the relaxed fractional coordinates put every atom within 0.25 Å of its measured place."], "notes_on_the_results": {"notes": ["Relaxed Pb₄V₂O₄(Se₂O₅)(SeO₃)₄: space group Fdd2, 66 atoms in the primitive cell, 16.63 Å³ per atom, 5.27 g/cm³", "Neighbours: Pb1 has 6 O at 2.45 to 2.84 Å [2 more O at 3.14 to 3.18 Å]. Pb2 has 6 O at 2.41 to 2.83 Å [2 more O at 3.17 to 3.24 Å]. V has 5 O (2 at 1.65 to 1.66 and 3 at 1.95 to 2.03 Å, the nearest two 111° apart). Se1, Se2 and Se3 have 3 O at 1.68 to 1.86 Å [SeO₃ trigonal pyramid]. O1 has 2 Se at 1.86 Å (125° apart). O2 has 1 Se at 1.75 Å and 1 V at 1.95 Å (Se–O–V 131°). O3 and O9 have 1 Se at 1.75 to 1.77 Å, 1 V at 1.97 to 2.03 Å (Se–O–V 127 to 131°) and 1 Pb at 2.76 to 2.83 Å. O4 has 1 Se at 1.68 Å and 1 Pb at 2.84 Å (Se–O–Pb 117°). O5, O8 and O11 have 1 Se at 1.69 to 1.74 Å and 2 Pb at 2.50 to 2.83 Å. O6 has 1 Se at 1.70 Å and 1 Pb at 2.41 Å (Se–O–Pb 132°). O7 and O10 have 1 V at 1.65 to 1.66 Å and 1 Pb at 2.45 to 2.48 Å (V–O–Pb 135 to 148°). The shortest Pb–V distance is 3.80 Å.", "DFT ends in this structure both from the starting structure and from a learned potential's guess.", "Formation energy: −1.519 eV per atom, from fcc Pb (space group Fm-3m), V's fitted energy, trigonal Se (space group P3_121) and O₂'s fitted energy.", "Magnetism: no moments survive from a start with parallel spins.", "Occupations of the d shells' natural orbitals, out of 1 for each spin, with U = 2.4 eV on V: V, 0.38, 0.37, 0.32, 0.30, 0.24 in both spins.", "Band gap (PBE+U): 2.49 eV, direct, at Γ. Spin–orbit coupling, which is left out, may narrow this gap. In our tests on 186 insulators with lead, pooled over methods from PBE and r²SCAN to hybrids and G₀W₀, it took 0.3 eV off the gap in the median, and up to 1.4."]}, "run_times": {"this_calculation": ["The learned potential PET-OMat, first guess at the structure, which DFT may not use (66 atoms): 19 s on 4 vCPUs (Intel Xeon).", "PBE+U single point, 3 runs (66 atoms): from 29 s (9 k-points, spin-polarised) to 37 s (45 k-points) on 16 vCPUs, summing to 96 s.", "PBE+U relaxation, 2 runs (66 atoms, 9 k-points): 62 s (9 steps) and 65 s (10 steps) on 16 vCPUs (Intel Xeon).", "PBE+U single point with band energies, 2 runs (66 atoms, 45 k-points): 47 s (bands at 4 k-points) and 91 s (bands at 40 k-points) on 16 vCPUs.", "Together these used 98 vCPU-minutes."]}}